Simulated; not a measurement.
{"formula": "PbTi(PO4)2", "space_group": "C2/c", "property": "infrared spectrum", "method": {"name": "r²SCAN, from the harmonic vibrations at Γ and the Born charges", "program": "dft", "known_error": "In our tests of r²SCAN on 200 measured infrared and Raman lines of 41 crystals, half of the frequencies were within 1.6% and nine in ten within 7%, soft ones worst, but no intensity was compared with a measurement."}, "notes": ["By symmetry, the optical modes are 16Ag + 17Bg, seen in Raman spectra alone; and 18Au + 18Bu, seen in infrared spectra alone.", "Only a few kinds of bond are examined in naming a mode's motion, so it may also stretch others.", "The lines are at their harmonic, transverse frequencies, and a negative one is imaginary. Stability away from Γ wasn't calculated. Intensities are areas, averaged over directions and for a mole of the formula as it's written. A relative one has the largest as 100, and is null where symmetry forbids the line. Brackets give the direction of the field that is absorbed. Only the main shares of the kinetic energy are given.", "The values leave out spin–orbit coupling.", "The remaining notes are on the crystal's structure and ground state.", "In a wide-gap oxide of Ti, V, Nb, Ta, Mo or W, the gap in r²SCAN is typically 0 to 15% below the measured edge of absorption, by our tests."], "caution": "Some of these results are doubtful; see the notes after them.", "values": {"infrared_active_lines": 36, "strongest_line_cm-1": 929, "its_intensity_km_per_mol": 3060, "total_intensity_km_per_mol": 15744, "highest_polar_longitudinal_frequency_cm-1": 1166, "lines": [{"frequency_cm-1": -13, "symmetry": "Bu (⊥ b)", "relative_intensity": 4, "raman_active": false, "kinetic_energy": "Pb 52%, O 26%"}, {"frequency_cm-1": 55, "symmetry": "Bg", "relative_intensity": null, "raman_active": true, "kinetic_energy": "Pb 94%"}, {"frequency_cm-1": 58, "symmetry": "Ag", "relative_intensity": null, "raman_active": true, "kinetic_energy": "Pb 98%"}, {"frequency_cm-1": 75, "symmetry": "Bg", "relative_intensity": null, "raman_active": true, "kinetic_energy": "Pb 84%"}, {"frequency_cm-1": 76, "symmetry": "Au (∥ b)", "relative_intensity": 0, "raman_active": false, "kinetic_energy": "Pb 50%, O 23%, Ti 16%"}, {"frequency_cm-1": 81, "symmetry": "Bu (⊥ b)", "relative_intensity": 11, "raman_active": false, "kinetic_energy": "Pb 49%, O 35%"}, {"frequency_cm-1": 104, "symmetry": "Bu (⊥ b)", "relative_intensity": 0, "raman_active": false, "kinetic_energy": "O 53%, Ti 30%, P 16%"}, {"frequency_cm-1": 105, "symmetry": "Bg", "relative_intensity": null, "raman_active": true, "kinetic_energy": "O 72%, Pb 16%"}, {"frequency_cm-1": 113, "symmetry": "Au (∥ b)", "relative_intensity": 0, "raman_active": false, "kinetic_energy": "O 69%, Ti 17%"}, {"frequency_cm-1": 131, "symmetry": "Ag", "relative_intensity": null, "raman_active": true, "kinetic_energy": "O 92%", "motion": "turns PO₄ groups"}, {"frequency_cm-1": 141, "symmetry": "Bg", "relative_intensity": null, "raman_active": true, "kinetic_energy": "O 88%", "motion": "turns PO₄ groups"}, {"frequency_cm-1": 143, "symmetry": "Au (∥ b)", "relative_intensity": 1, "raman_active": false, "kinetic_energy": "O 82%"}, {"frequency_cm-1": 160, "symmetry": "Ag", "relative_intensity": null, "raman_active": true, "kinetic_energy": "O 80%, P 20%", "motion": "shifts PO₄ groups"}, {"frequency_cm-1": 160, "symmetry": "Bu (⊥ b)", "relative_intensity": 3, "raman_active": false, "kinetic_energy": "O 88%", "motion": "turns PO₄ groups"}, {"frequency_cm-1": 183, "symmetry": "Bu (⊥ b)", "relative_intensity": 0, "raman_active": false, "kinetic_energy": "O 96%", "motion": "turns PO₄ groups"}, {"frequency_cm-1": 185, "symmetry": "Bg", "relative_intensity": null, "raman_active": true, "kinetic_energy": "O 83%, P 17%", "motion": "shifts PO₄ groups"}, {"frequency_cm-1": 191, "symmetry": "Au (∥ b)", "relative_intensity": 0, "raman_active": false, "kinetic_energy": "O 77%, P 16%", "motion": "turns PO₄ groups"}, {"frequency_cm-1": 209, "symmetry": "Ag", "relative_intensity": null, "raman_active": true, "kinetic_energy": "O 78%, P 22%", "motion": "shifts PO₄ groups"}, {"frequency_cm-1": 236, "symmetry": "Bu (⊥ b)", "relative_intensity": 0, "raman_active": false, "kinetic_energy": "O 89%", "motion": "turns PO₄ groups"}, {"frequency_cm-1": 236, "symmetry": "Au (∥ b)", "relative_intensity": 0, "raman_active": false, "kinetic_energy": "O 43%, Ti 41%, P 17%"}, {"frequency_cm-1": 239, "symmetry": "Ag", "relative_intensity": null, "raman_active": true, "kinetic_energy": "O 79%, P 20%", "motion": "shifts PO₄ groups"}, {"frequency_cm-1": 242, "symmetry": "Bg", "relative_intensity": null, "raman_active": true, "kinetic_energy": "O 88%"}, {"frequency_cm-1": 252, "symmetry": "Au (∥ b)", "relative_intensity": 3, "raman_active": false, "kinetic_energy": "O 93%", "motion": "turns PO₄ groups"}, {"frequency_cm-1": 271, "symmetry": "Bg", "relative_intensity": null, "raman_active": true, "kinetic_energy": "O 73%, P 27%", "motion": "shifts PO₄ groups"}, {"frequency_cm-1": 276, "symmetry": "Ag", "relative_intensity": null, "raman_active": true, "kinetic_energy": "O 98%", "motion": "turns PO₄ groups"}, {"frequency_cm-1": 284, "symmetry": "Bu (⊥ b)", "relative_intensity": 47, "raman_active": false, "kinetic_energy": "Ti 67%, O 29%"}, {"frequency_cm-1": 287, "symmetry": "Bu (⊥ b)", "relative_intensity": 5, "raman_active": false, "kinetic_energy": "Ti 58%, O 40%"}, {"frequency_cm-1": 293, "symmetry": "Au (∥ b)", "relative_intensity": 25, "raman_active": false, "kinetic_energy": "Ti 60%, O 37%"}, {"frequency_cm-1": 299, "symmetry": "Au (∥ b)", "relative_intensity": 23, "raman_active": false, "kinetic_energy": "O 52%, Ti 46%"}, {"frequency_cm-1": 310, "symmetry": "Bg", "relative_intensity": null, "raman_active": true, "kinetic_energy": "O 88%"}, {"frequency_cm-1": 353, "symmetry": "Ag", "relative_intensity": null, "raman_active": true, "kinetic_energy": "O 80%, P 20%"}, {"frequency_cm-1": 362, "symmetry": "Au (∥ b)", "relative_intensity": 8, "raman_active": false, "kinetic_energy": "O 69%, Ti 29%"}, {"frequency_cm-1": 389, "symmetry": "Bu (⊥ b)", "relative_intensity": 16, "raman_active": false, "kinetic_energy": "O 93%", "motion": "bends PO₄ groups"}, {"frequency_cm-1": 394, "symmetry": "Bg", "relative_intensity": null, "raman_active": true, "kinetic_energy": "O 99%", "motion": "bends PO₄ groups"}, {"frequency_cm-1": 396, "symmetry": "Ag", "relative_intensity": null, "raman_active": true, "kinetic_energy": "O 98%", "motion": "bends PO₄ groups"}, {"frequency_cm-1": 407, "symmetry": "Au (∥ b)", "relative_intensity": 1, "raman_active": false, "kinetic_energy": "O 95%", "motion": "bends PO₄ groups"}, {"frequency_cm-1": 427, "symmetry": "Ag", "relative_intensity": null, "raman_active": true, "kinetic_energy": "O 99%", "motion": "bends PO₄ groups"}, {"frequency_cm-1": 431, "symmetry": "Bu (⊥ b)", "relative_intensity": 26, "raman_active": false, "kinetic_energy": "Ti 55%, O 41%"}, {"frequency_cm-1": 452, "symmetry": "Bg", "relative_intensity": null, "raman_active": true, "kinetic_energy": "O 99%", "motion": "bends PO₄ groups"}, {"frequency_cm-1": 459, "symmetry": "Bu (⊥ b)", "relative_intensity": 4, "raman_active": false, "kinetic_energy": "O 90%", "motion": "bends PO₄ groups"}, {"frequency_cm-1": 474, "symmetry": "Au (∥ b)", "relative_intensity": 3, "raman_active": false, "kinetic_energy": "O 69%, Ti 26%", "motion": "bends PO₄ groups"}, {"frequency_cm-1": 516, "symmetry": "Bu (⊥ b)", "relative_intensity": 10, "raman_active": false, "kinetic_energy": "O 69%, P 28%", "motion": "bends PO₄ groups"}, {"frequency_cm-1": 526, "symmetry": "Au (∥ b)", "relative_intensity": 0, "raman_active": false, "kinetic_energy": "O 67%, P 21%", "motion": "bends PO₄ groups"}, {"frequency_cm-1": 534, "symmetry": "Ag", "relative_intensity": null, "raman_active": true, "kinetic_energy": "O 69%, P 31%", "motion": "bends PO₄ groups"}, {"frequency_cm-1": 543, "symmetry": "Bg", "relative_intensity": null, "raman_active": true, "kinetic_energy": "O 74%, P 26%", "motion": "bends PO₄ groups"}, {"frequency_cm-1": 561, "symmetry": "Ag", "relative_intensity": null, "raman_active": true, "kinetic_energy": "O 66%, P 34%", "motion": "bends PO₄ groups"}, {"frequency_cm-1": 577, "symmetry": "Bg", "relative_intensity": null, "raman_active": true, "kinetic_energy": "O 71%, P 29%", "motion": "bends PO₄ groups"}, {"frequency_cm-1": 580, "symmetry": "Au (∥ b)", "relative_intensity": 0, "raman_active": false, "kinetic_energy": "O 62%, P 30%", "motion": "bends PO₄ groups"}, {"frequency_cm-1": 586, "symmetry": "Bu (⊥ b)", "relative_intensity": 2, "raman_active": false, "kinetic_energy": "O 66%, P 24%", "motion": "bends PO₄ groups"}, {"frequency_cm-1": 617, "symmetry": "Bg", "relative_intensity": null, "raman_active": true, "kinetic_energy": "O 58%, P 42%", "motion": "bends PO₄ groups"}, {"frequency_cm-1": 630, "symmetry": "Ag", "relative_intensity": null, "raman_active": true, "kinetic_energy": "O 74%, P 26%", "motion": "bends PO₄ groups"}, {"frequency_cm-1": 637, "symmetry": "Bu (⊥ b)", "relative_intensity": 10, "raman_active": false, "kinetic_energy": "O 56%, P 31%", "motion": "bends PO₄ groups"}, {"frequency_cm-1": 681, "symmetry": "Au (∥ b)", "relative_intensity": 0, "raman_active": false, "kinetic_energy": "O 64%, P 20%, Ti 16%", "motion": "bends PO₄ groups"}, {"frequency_cm-1": 928, "symmetry": "Bu (⊥ b)", "relative_intensity": 26, "raman_active": false, "kinetic_energy": "O 58%, P 40%", "motion": "stretches P–O antisymmetrically"}, {"frequency_cm-1": 929, "symmetry": "Au (∥ b)", "relative_intensity": 100, "raman_active": false, "kinetic_energy": "O 59%, P 40%", "motion": "stretches P–O antisymmetrically"}, {"frequency_cm-1": 949, "symmetry": "Bg", "relative_intensity": null, "raman_active": true, "kinetic_energy": "O 64%, P 36%", "motion": "stretches P–O antisymmetrically"}, {"frequency_cm-1": 952, "symmetry": "Ag", "relative_intensity": null, "raman_active": true, "kinetic_energy": "O 64%, P 36%", "motion": "stretches P–O antisymmetrically"}, {"frequency_cm-1": 954, "symmetry": "Bu (⊥ b)", "relative_intensity": 62, "raman_active": false, "kinetic_energy": "O 65%, P 34%", "motion": "stretches P–O antisymmetrically"}, {"frequency_cm-1": 969, "symmetry": "Ag", "relative_intensity": null, "raman_active": true, "kinetic_energy": "O 69%, P 31%", "motion": "stretches P–O antisymmetrically"}, {"frequency_cm-1": 979, "symmetry": "Au (∥ b)", "relative_intensity": 6, "raman_active": false, "kinetic_energy": "O 61%, P 37%", "motion": "stretches P–O antisymmetrically"}, {"frequency_cm-1": 1001, "symmetry": "Bg", "relative_intensity": null, "raman_active": true, "kinetic_energy": "O 99%", "motion": "stretches P–O symmetrically"}, {"frequency_cm-1": 1010, "symmetry": "Au (∥ b)", "relative_intensity": 0, "raman_active": false, "kinetic_energy": "O 94%", "motion": "stretches P–O"}, {"frequency_cm-1": 1019, "symmetry": "Bu (⊥ b)", "relative_intensity": 46, "raman_active": false, "kinetic_energy": "O 93%", "motion": "stretches P–O"}, {"frequency_cm-1": 1036, "symmetry": "Ag", "relative_intensity": null, "raman_active": true, "kinetic_energy": "O 92%", "motion": "stretches P–O"}, {"frequency_cm-1": 1061, "symmetry": "Bu (⊥ b)", "relative_intensity": 61, "raman_active": false, "kinetic_energy": "O 57%, P 43%", "motion": "stretches P–O antisymmetrically"}, {"frequency_cm-1": 1067, "symmetry": "Au (∥ b)", "relative_intensity": 9, "raman_active": false, "kinetic_energy": "O 56%, P 44%", "motion": "stretches P–O antisymmetrically"}, {"frequency_cm-1": 1078, "symmetry": "Bg", "relative_intensity": null, "raman_active": true, "kinetic_energy": "O 57%, P 43%", "motion": "stretches P–O antisymmetrically"}, {"frequency_cm-1": 1161, "symmetry": "Ag", "relative_intensity": null, "raman_active": true, "kinetic_energy": "O 60%, P 40%", "motion": "stretches P–O antisymmetrically"}, {"frequency_cm-1": 1164, "symmetry": "Bg", "relative_intensity": null, "raman_active": true, "kinetic_energy": "O 71%, P 29%", "motion": "stretches P–O antisymmetrically"}]}, "structure": {"cell": {"a": 16.72, "b": 5.18, "c": 8.249, "beta": 116.22}, "sites": [["Pb", "4e", 0, 0.662, 0.25], ["Ti", "4c", 0.25, 0.25, 0], ["P", "8f", 0.1441, 0.2374, 0.2585], ["O", "8f", 0.0505, 0.2923, 0.1137], ["O", "8f", 0.1478, 0.0247, 0.8511], ["O", "8f", 0.169, 0.4551, 0.4025], ["O", "8f", 0.2142, 0.2313, 0.1865]], "relaxed_in": "r²SCAN", "starting_structure": "a calculated one from the Materials Project"}, "ground_state": {"method": "r²SCAN", "program": "dft", "energy_above_hull_meV_per_atom": 0, "magnetic_order": "none"}, "notes_on_the_results": {"notes": ["The Born charges, as means over directions and each element's atoms, are 3.32 for Pb, 5.73 for Ti, 4.44 for P and −2.24 for O. A line's dipole needn't follow from the mean Born charges, since their principal values run from −4.68 to −0.98 for O.", "The lowest vibration at Γ, at 13i cm⁻¹, is too near zero to tell whether the crystal would distort."]}, "run_times": {"this_property": ["r²SCAN DFPT Γ-point phonons, permittivity and Born charges with their ground state (24 atoms, 36 k-points, further k-points of its own for the field's response): 59 s on 16 vCPUs (AMD EPYC)."]}}